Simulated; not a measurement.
{"formula": "Ca2Rh4Sb3As", "space_group": "P-4m2", "property": "optical response and colour of a metal", "method": {"name": "r²SCAN", "program": "dft", "known_error": "In our tests on 21 metals, its reflectance near 633 nm missed the measured one by 4 percentage points in the median, but by 19 to 28 in copper, TiN and AuAl₂, and in an earlier test by 38 in VN."}, "notes": ["The spectrum is that of independent particles, without local fields or spin–orbit coupling. The free electrons' damping isn't calculated, but taken as 0.1 eV. The transitions between bands are smeared by 0.1 eV, and their lifetimes, which would smooth peaks and dips, are left out.", "A reflectance is a flat surface's at normal incidence, and the colour is that of its mirror reflection in daylight. They and ε are means over polarisations. The film is free-standing and has that mean ε, and the sunlight is AM1.5G. The sphere is far smaller than the wavelength, and a value for a range is a mean over photon energy.", "The lowest plasmon is taken as the first energy at which ε₁ rises through zero with an ε₂ under 2, or under 5 if that zero is sharp. The strongest peak of energy loss can lie far higher. Over 8 eV ε₁ often grazes zero, so the plasmon can be many eV wide, and another zero could have counted. Its energy hasn't been tested against measurement."], "structure": {"cell": {"a": 4.408, "c": 10.551}, "sites": [["Ca", "2g", 0, 0.5, 0.2578], ["Rh", "1a", 0, 0, 0], ["Rh", "1b", 0.5, 0.5, 0], ["Rh", "2g", 0, 0.5, 0.6206], ["Sb", "1c", 0.5, 0.5, 0.5], ["Sb", "2g", 0, 0.5, 0.8644], ["As", "1d", 0, 0, 0.5]], "relaxed_in": "r²SCAN", "starting_structure": "a calculated one from the Alexandria database"}, "values": {"unscreened_plasma_energy_of_free_electrons_eV": 3.58, "least_unscreened_plasma_energy_over_polarisations_eV": 1.75, "polarisation_of_plasmon_and_onset": "across c", "lowest_plasmon_eV": 16.42, "interband_onset_eV": null, "reflectance_percent": {"450 nm": 37, "550 nm": 47, "633 nm": 52, "650 nm": 55}, "permittivity_at_633_nm": {"ε1": -3.9, "ε2": 9.8}, "interband_ε2": {"0.5 eV": 67, "0.75 eV": 47, "1 eV": 30, "1.25 eV": 27, "1.5 eV": 21, "2 eV": 9.8, "3 eV": 7.9, "5 eV": 7.0}, "plasmonic_quality_−ε1/ε2_at_633_nm": 0.39, "colour_CIELAB": {"L*": 74, "a*": 0, "b*": 9, "C*": 9}, "sunlight_absorbed_by_an_opaque_piece_percent": 43, "daylight_through_a_10_nm_film_percent": 40, "width_of_hyperbolic_range_eV": 0.0, "absorption_of_a_small_sphere_in_water_um2_per_um3": {"400 to 700 nm": 26, "700 to 1350 nm": 6.6}, "mean_interband_ε2_from_800_to_2500_nm": 35}, "ground_state": {"method": "r²SCAN", "program": "dft", "energy_above_hull_meV_per_atom": 64, "magnetic_order": "none"}, "notes_on_the_results": {"notes": ["The free electrons' plasma energy is 3.58 eV (4.2 across c and 1.8 along c). The plasmon is given for light polarised across c, where the crystal conducts best. That polarisation's ε₁ first rises through zero at 2.58 eV, but with an ε₂ of 8.0 that is too damped to count as a plasmon. The lowest zero that is sharp, or has little loss, is the plasmon at 16.42 eV.", "Up to 8 eV, the mean ε₂ of the transitions between bands has a local peak of 8.4 at 5.5 eV. For light polarised across c, the ε₂ of the transitions between bands is already over 1 at 0.3 eV, the lowest energy that is looked at, so no onset is given. A clear window, in which it stays under 1 just above the plasmon, is looked for only where the plasmon lies under 5 eV.", "At 633 nm, by axis, ε is −1.9 + 9.7i across c and −7.9 + 10i along c. Depending on the polarisation, it reflects 46% across c and 63% along c, a contrast of 17 points.", "The absorption of a small sphere of it in water has no strong, clear peak between 0.5 and 5 eV. The sphere's plasmon needs ε₁ near −3.5 and a small ε₂.", "From 6.05 eV to 7.08 eV, ε₁ is negative for one polarisation and positive for another, and that is the widest of several such stretches. But to count as hyperbolic it has to be larger in size than ε₂ in both, and no such range is 0.05 eV wide. Within that stretch it comes nearest at 6.46 eV, where ε is −0.37 + 6.4i across c and 0.32 + 5.3i along c."]}, "run_times": {"this_property": ["r²SCAN single point with independent-particle optics (10 atoms, 294 k-points, 147-point k-mesh for the optics, 165 bands, k·p interpolation between the k-points): 1.7 min on 4 vCPUs (AMD EPYC)."]}}